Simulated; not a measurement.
{"subject": "A step of wet etching: the Si–O bond of Si(OH)₃–OGe(OH)₃, attacked in water by HF with H₃O⁺, with 3 further water molecules", "context": "The cluster is a free molecule that stands for one site of SiGe's oxide, with no lattice to hold it. The etchant is met in acidified HF. Clusters and etchants are crossed systematically, so this needn't be a workable etch, and one step's rate isn't a film's etch rate.", "cluster_smiles": "[OH][Ge]([OH])([OH])[O:2][Si:1](O)(O)O", "etchant_smiles": "[FH:3].[OH3+]", "numbered_atoms": "1 is the centre, 2 leaves it, and 3 or an atom like it attacks. Protons on N, O, S and halogens are free to move, so the names are of the starting forms.", "total_charge": 1, "method": {"search": "A learned potential (OrbMol-v2), with a correction for the solvent that we fitted to DFT, searched at random for the complexes, intermediates and saddles, with protons passing directly or by way of the other molecules. It kept only paths on which the named etchant breaks the named bond, though a water may bind the centre too, and which leave the cluster's other bonds whole. So an attack by another of the molecules, on another bond or on a capping group may be faster. Most of that search ran on a quicker network that we taught to copy the potential, which then refined the lowest. All structures are closed shells, so no path by way of radicals, or of the solid's own electrons and holes, was searched.", "structures_and_vibrations": "B3LYP-D4 in PySCF, in a C-PCM continuum of water with SMD's radii (but at least 2 Å for metals), then converged the lowest candidates, followed each saddle downhill to both its ends by relaxations in short steps, and gave the vibrations, by differences of its forces. Its basis is def2-SVP on H to F, and def2-TZVP on heavier atoms without the main groups' f functions, with diffuse functions on N, chalcogens and halogens. Every structure, vibration and energy here is from DFT or beyond. ", "energies": "Final energies are single points by PySCF, in the def2-TZVPD basis with density fitting, in SMD's continuum of water at 25 °C, with SMD18's radii for Br and I and at least 2 Å for each metal. Elements past Kr have def2's scalar-relativistic core potentials, and there is no other relativity, no spin–orbit coupling and no counterpoise correction. The second continuum is C-PCM, with 1.2 times the van der Waals radii (1.32 Å for H, and at least 2.4 Å for metals) and no surface tensions. The values in a vacuum are on the same structures. There most ions with two or more negative charges don't bind their last electrons, which only the basis holds in. CCSD(T) is a composite estimate of its basis limit in a vacuum, with ωB97M-V's solvation energy added: Hartree–Fock in quadruple zeta, MP2's correlation extrapolated from triple and quadruple zeta (both by PySCF), and Psi4's DLPNO-CCSD(T) less its local MP2 in triple zeta, with its normal cut-offs, but for a tight one on pairs and looser ones on triples. The bases are jun-cc-pV(n+d)Z for H, B to F and Al to Cl, cc-pwCVnZ for the d block, and aug-cc-pwCVnZ less its highest diffuse shell for the heavier p block, with core potentials from Cu on. The d block's outer cores and the heavier p block's d shells are correlated, and other cores are frozen. On 14 small reactions of ours, the local approximation was 0.014 eV (0.6% of their mean size) from canonical CCSD(T) on average, and at most 0.04 eV (3%), and bound every complex a little too weakly.", "charges_and_bond_orders": "Charges, Wiberg's bond orders (both in intrinsic atomic orbitals) and frontier levels are ωB97M-V's in SMD. Atoms are numbered by their lines in that point's own structure, and angles are in degrees.", "free_energies": "A free energy adds to each method's energy the zero-point and thermal terms of a rigid rotor and harmonic oscillator, with Grimme's free-rotor entropy for soft modes, at 1 mol/L. Each state is the lowest arrangement that was found for it, with no symmetry number or entropy of conformers, so values are for one bond. Changes of conformer and of hydrogen bonds, the moves of protons away from an intermediate's centre or within the reactants' and products' complexes, and a metal's uptake of water are all taken to be fast.", "barriers_and_rates": "The barrier is the largest rise in free energy along the path, from the separate reactants, their complex, or any intermediate that is reached before that rise's top. B3LYP-D4, with estimated thermal terms, judges which minima off the path are so reached. But where such a minimum seemed deep enough to raise the barrier, and its way in lay within about 30 kJ/mol of that top, ωB97M-V at 25 °C settles it for all methods. Every method's barrier is along the path that is lowest by ωB97M-V, which needn't be its own lowest. Rates are Eyring's, with no tunnelling or recrossing. The continuum is that of pure water at 25 °C at every temperature, which is a rough stand-in for a hot or concentrated bath, and its own entropy is counted in the energy. Bringing molecules together costs a gas's entropy here, so a barrier from the separate reactants probably grows too fast with temperature, by roughly 15 kJ/mol in 100 K, and these rates give no reliable activation energy."}, "known_errors": "These calculations missed their check against measurements, in every method. On 31 measured rates of molecules in water, ωB97M-V's barriers are 13 kJ/mol (17%) off on average, which is over a hundredfold in rate. It orders 49 of 53 clearly different pairs of molecules' rates rightly, but its differences are about as far off as the measured ones are large. Against 19 etch rates of Si, Ge and their compounds, each taken as one site's barrier, it's 27 kJ/mol (30%) off, and orders only 16 of 21 clear pairs rightly, so it doesn't predict selectivities. Its 22 activation energies are 30 kJ/mol (51%) too low on average. No molecule tested an oxidation, fluoride's attack on Si, or any bond of Si or Ge but Si–O, and nothing tested HfO₂, ZrO₂, a low-k film or any III–V compound but AlN. For Si–O bonds, ωB97M-V's barriers are 13 kJ/mol (19%) too high on average for four methylsiloxanes with H₃O⁺ and OH⁻, but 30 (30%) too low against six etch rates of silica. In our own tests, three new searches in place of the one, with an earlier and less thorough way of following them up, moved 102 barriers by 4 kJ/mol (6%) on average, 13 of them by over 10, and by at most 26. Converging and vibrating the structures again in a triple-zeta basis on every atom moved 21 smaller cases' barriers by 1.2 kJ/mol (1.4%) on average, and by at most 4. The forces leave out the grid's response. Adding it, on a finer grid, moved 34 structures' free energies by 0.3 kJ/mol on average (0.4% of a typical barrier), and by at most 3.", "separate_reactants": {"about": "The zero of every level is the cluster alone at 1 mol/L, and the etchant together with its waters at 1 mol/L, each in the continuum. That leaves out the coming together of HF and H₃O⁺ from a dilute bath, whose free energy is +21 kJ/mol by ωB97M-V at 1 mol/L, from three waters round each.", "cluster": {"centre": "Si2", "centre's_charge": 1.96, "centre's_neighbours": [{"atoms": "Si2–O5", "group": "O(Ge), which leaves", "length_ang": 1.628, "bond_order": 0.73, "charge": -0.99, "hydrogen_bonds_accepted": 0}, {"atoms": "Si2–O1", "group": "OH", "length_ang": 1.63, "bond_order": 0.76, "charge": -0.91, "hydrogen_bonds_accepted": 0, "angle_from_the_leaving_atom": 112}, {"atoms": "Si2–O3", "group": "OH", "length_ang": 1.63, "bond_order": 0.76, "charge": -0.91, "hydrogen_bonds_accepted": 0, "angle_from_the_leaving_atom": 112}, {"atoms": "Si2–O4", "group": "OH", "length_ang": 1.644, "bond_order": 0.72, "charge": -0.9, "hydrogen_bonds_accepted": 1, "angle_from_the_leaving_atom": 104}], "highest_filled_eV": -11.468, "lowest_empty_eV": 0.37}, "etchant_with_its_waters": {"molecules": "HF + H₃O⁺ + 3 H₂O", "highest_filled_eV": -12.274, "imaginary_modes_counted_as_real_per_cm": ["30i"]}}, "mechanism": "associative: the centre takes a new group, and the bond breaks afterwards", "lowest_path_found": [{"point": "the reactants' complex", "molecules": "GeSiH₆O₇ + HF + H₃O⁺ + 3 H₂O", "free_energy_at_25_C_kJ_per_mol": {"ωB97M-V": 15.0, "PBE0-D3(BJ)": 9.2, "r²SCAN-D4": 10.4, "LC-ωPBE-D3(BJ)": 16.8, "ωB97M-V in C-PCM": 20.9}, "energy_without_thermal_terms_by_ωB97M-V_kJ_per_mol": -61.6, "centre": "Si6", "centre's_charge": 1.96, "centre's_neighbours": [{"atoms": "Si6–O5", "group": "O(Ge), which leaves", "length_ang": 1.623, "bond_order": 0.74, "charge": -0.97, "hydrogen_bonds_accepted": 0}, {"atoms": "Si6–O7", "group": "OH", "length_ang": 1.632, "bond_order": 0.74, "charge": -0.9, "hydrogen_bonds_accepted": 1, "angle_from_the_leaving_atom": 113}, {"atoms": "Si6–O8", "group": "OH", "length_ang": 1.63, "bond_order": 0.77, "charge": -0.91, "hydrogen_bonds_accepted": 0, "angle_from_the_leaving_atom": 112}, {"atoms": "Si6–O9", "group": "OH", "length_ang": 1.643, "bond_order": 0.72, "charge": -0.88, "hydrogen_bonds_accepted": 1, "angle_from_the_leaving_atom": 103}]}, {"point": "saddle 1", "what": "Between the two ends of its descents, Si6–F10 forms and H21 moves from F10 to O12.", "unstable_mode_per_cm": "181i", "that_mode_mostly_changes": ["Si6–F10", "F10–H21"], "free_energy_at_25_C_kJ_per_mol": {"ωB97M-V": 56.8, "PBE0-D3(BJ)": 55.7, "r²SCAN-D4": 50.1, "LC-ωPBE-D3(BJ)": 60.9, "ωB97M-V in C-PCM": 67.1}, "energy_without_thermal_terms_by_ωB97M-V_kJ_per_mol": -30.8, "centre": "Si6", "centre's_charge": 1.92, "centre's_neighbours": [{"atoms": "Si6–O5", "group": "O(Ge), which leaves", "length_ang": 1.643, "bond_order": 0.7, "charge": -0.97, "hydrogen_bonds_accepted": 0}, {"atoms": "Si6–O7", "group": "OH", "length_ang": 1.666, "bond_order": 0.7, "charge": -0.88, "hydrogen_bonds_accepted": 1, "angle_from_the_leaving_atom": 119}, {"atoms": "Si6–O8", "group": "OH", "length_ang": 1.71, "bond_order": 0.59, "charge": -0.86, "hydrogen_bonds_accepted": 1, "angle_from_the_leaving_atom": 95}, {"atoms": "Si6–O9", "group": "OH", "length_ang": 1.645, "bond_order": 0.76, "charge": -0.91, "hydrogen_bonds_accepted": 0, "angle_from_the_leaving_atom": 118}, {"atoms": "Si6–F10", "group": "F", "length_ang": 2.078, "bond_order": 0.27, "charge": -0.61, "hydrogen_bonds_accepted": 1, "angle_from_the_leaving_atom": 86}], "other_changing_bonds": [{"atoms": "F10–H21", "length_ang": 1.312, "bond_order": 0.27}, {"atoms": "O12–H21", "length_ang": 1.084, "bond_order": 0.55}]}, {"point": "intermediate 1", "what": "an adduct", "molecules": "GeSiH₆O₇F⁻ + 2 H₃O⁺ + 2 H₂O", "free_energy_at_25_C_kJ_per_mol": {"ωB97M-V": 26.9, "PBE0-D3(BJ)": 27.9, "r²SCAN-D4": 21.1, "LC-ωPBE-D3(BJ)": 30.6, "ωB97M-V in C-PCM": 35.5}, "energy_without_thermal_terms_by_ωB97M-V_kJ_per_mol": -54.1, "centre": "Si6", "centre's_charge": 1.92, "centre's_neighbours": [{"atoms": "Si6–O5", "group": "O(Ge), which leaves", "length_ang": 1.804, "bond_order": 0.46, "charge": -0.9, "hydrogen_bonds_accepted": 1}, {"atoms": "Si6–O7", "group": "OH", "length_ang": 1.667, "bond_order": 0.72, "charge": -0.92, "hydrogen_bonds_accepted": 0, "angle_from_the_leaving_atom": 88}, {"atoms": "Si6–O8", "group": "OH", "length_ang": 1.676, "bond_order": 0.69, "charge": -0.9, "hydrogen_bonds_accepted": 0, "angle_from_the_leaving_atom": 88}, {"atoms": "Si6–O9", "group": "OH", "length_ang": 1.692, "bond_order": 0.64, "charge": -0.85, "hydrogen_bonds_accepted": 1, "angle_from_the_leaving_atom": 88}, {"atoms": "Si6–F10", "group": "F", "length_ang": 1.717, "bond_order": 0.51, "charge": -0.65, "hydrogen_bonds_accepted": 0, "angle_from_the_leaving_atom": 179}]}, {"point": "saddle 2", "what": "Between the two ends of its descents, H30 moves from O14 to O5.", "unstable_mode_per_cm": "432i", "that_mode_mostly_changes": ["O5–H30", "O14–H30"], "free_energy_at_25_C_kJ_per_mol": {"ωB97M-V": 24.7, "PBE0-D3(BJ)": 25.4, "r²SCAN-D4": 19.1, "LC-ωPBE-D3(BJ)": 28.0, "ωB97M-V in C-PCM": 27.8}, "energy_without_thermal_terms_by_ωB97M-V_kJ_per_mol": -55.1, "note": "By ωB97M-V, with the thermal terms, it lies under a neighbouring minimum, and so is no barrier from that side.", "centre": "Si6", "centre's_charge": 1.93, "centre's_neighbours": [{"atoms": "Si6–O5", "group": "O(Ge), which leaves", "length_ang": 1.824, "bond_order": 0.44, "charge": -0.88, "hydrogen_bonds_accepted": 1}, {"atoms": "Si6–O7", "group": "OH", "length_ang": 1.693, "bond_order": 0.64, "charge": -0.86, "hydrogen_bonds_accepted": 1, "angle_from_the_leaving_atom": 88}, {"atoms": "Si6–O8", "group": "OH", "length_ang": 1.674, "bond_order": 0.68, "charge": -0.89, "hydrogen_bonds_accepted": 0, "angle_from_the_leaving_atom": 86}, {"atoms": "Si6–O9", "group": "OH", "length_ang": 1.662, "bond_order": 0.73, "charge": -0.92, "hydrogen_bonds_accepted": 0, "angle_from_the_leaving_atom": 88}, {"atoms": "Si6–F10", "group": "F", "length_ang": 1.707, "bond_order": 0.52, "charge": -0.64, "hydrogen_bonds_accepted": 0, "angle_from_the_leaving_atom": 178}], "other_changing_bonds": [{"atoms": "O5–H30", "length_ang": 1.243, "bond_order": 0.38}, {"atoms": "O14–H30", "length_ang": 1.174, "bond_order": 0.45}]}, {"point": "intermediate 2", "what": "an adduct", "molecules": "GeSiH₇O₇F + H₃O⁺ + 3 H₂O", "free_energy_at_25_C_kJ_per_mol": {"ωB97M-V": 15.7, "PBE0-D3(BJ)": 21.2, "r²SCAN-D4": 16.1, "LC-ωPBE-D3(BJ)": 21.7, "ωB97M-V in C-PCM": 16.0}, "energy_without_thermal_terms_by_ωB97M-V_kJ_per_mol": -67.1, "centre": "Si6", "centre's_charge": 1.94, "centre's_neighbours": [{"atoms": "Si6–O5", "group": "OH(Ge), which leaves", "length_ang": 1.87, "bond_order": 0.39, "charge": -0.81, "hydrogen_bonds_accepted": 0}, {"atoms": "Si6–O7", "group": "OH", "length_ang": 1.669, "bond_order": 0.68, "charge": -0.89, "hydrogen_bonds_accepted": 0, "angle_from_the_leaving_atom": 83}, {"atoms": "Si6–O8", "group": "OH", "length_ang": 1.679, "bond_order": 0.66, "charge": -0.86, "hydrogen_bonds_accepted": 1, "angle_from_the_leaving_atom": 87}, {"atoms": "Si6–O9", "group": "OH", "length_ang": 1.656, "bond_order": 0.73, "charge": -0.92, "hydrogen_bonds_accepted": 0, "angle_from_the_leaving_atom": 88}, {"atoms": "Si6–F10", "group": "F", "length_ang": 1.688, "bond_order": 0.53, "charge": -0.64, "hydrogen_bonds_accepted": 0, "angle_from_the_leaving_atom": 177}]}, {"point": "saddle 3", "what": "Between the two ends of its descents, Si6–O5 breaks.", "unstable_mode_per_cm": "112i", "that_mode_mostly_changes": ["O5–Si6"], "free_energy_at_25_C_kJ_per_mol": {"ωB97M-V": 27.4, "PBE0-D3(BJ)": 31.7, "r²SCAN-D4": 28.0, "LC-ωPBE-D3(BJ)": 36.6, "ωB97M-V in C-PCM": 29.8}, "energy_without_thermal_terms_by_ωB97M-V_kJ_per_mol": -55.0, "centre": "Si6", "centre's_charge": 1.98, "centre's_neighbours": [{"atoms": "Si6–O5", "group": "OH(Ge), which leaves", "length_ang": 2.299, "bond_order": 0.19, "charge": -0.83, "hydrogen_bonds_accepted": 0}, {"atoms": "Si6–O7", "group": "OH", "length_ang": 1.645, "bond_order": 0.72, "charge": -0.89, "hydrogen_bonds_accepted": 1, "angle_from_the_leaving_atom": 81}, {"atoms": "Si6–O8", "group": "OH", "length_ang": 1.656, "bond_order": 0.7, "charge": -0.86, "hydrogen_bonds_accepted": 1, "angle_from_the_leaving_atom": 80}, {"atoms": "Si6–O9", "group": "OH", "length_ang": 1.632, "bond_order": 0.77, "charge": -0.9, "hydrogen_bonds_accepted": 0, "angle_from_the_leaving_atom": 82}, {"atoms": "Si6–F10", "group": "F", "length_ang": 1.637, "bond_order": 0.58, "charge": -0.61, "hydrogen_bonds_accepted": 0, "angle_from_the_leaving_atom": 179}]}, {"point": "the products' complex", "molecules": "GeH₄O₄ + SiH₃O₃F + H₃O⁺ + 3 H₂O", "free_energy_at_25_C_kJ_per_mol": {"ωB97M-V": 3.2, "PBE0-D3(BJ)": -0.5, "r²SCAN-D4": -1.5, "LC-ωPBE-D3(BJ)": 11.0, "ωB97M-V in C-PCM": 5.8}, "energy_without_thermal_terms_by_ωB97M-V_kJ_per_mol": -77.4, "centre": "Si6", "centre's_charge": 2.02, "centre's_neighbours": [{"atoms": "Si6–O5", "group": "OH(Ge), which leaves", "length_ang": 3.431, "bond_order": 0, "charge": -0.84, "hydrogen_bonds_accepted": 1}, {"atoms": "Si6–O7", "group": "OH", "length_ang": 1.636, "bond_order": 0.73, "charge": -0.89, "hydrogen_bonds_accepted": 1}, {"atoms": "Si6–O8", "group": "OH", "length_ang": 1.623, "bond_order": 0.76, "charge": -0.9, "hydrogen_bonds_accepted": 1}, {"atoms": "Si6–O9", "group": "OH", "length_ang": 1.619, "bond_order": 0.79, "charge": -0.92, "hydrogen_bonds_accepted": 0}, {"atoms": "Si6–F10", "group": "F", "length_ang": 1.601, "bond_order": 0.64, "charge": -0.58, "hydrogen_bonds_accepted": 0}]}], "barrier": {"at_25_C_kJ_per_mol": {"ωB97M-V": 56.8, "PBE0-D3(BJ)": 55.7, "r²SCAN-D4": 50.1, "LC-ωPBE-D3(BJ)": 60.9, "ωB97M-V in C-PCM": 67.1}, "range_over_the_methods_kJ_per_mol": 17.0, "that_range_as_percent_of_ωB97M-V's_barrier": 30, "by_ωB97M-V_it_runs": "from the separate reactants to saddle 1", "its_parts_by_ωB97M-V_kJ_per_mol": {"energy_in_a_vacuum": -91.0, "the_continuum": 60.2, "zero_point_energy": 22.1, "thermal_enthalpy": -6.4, "minus_T_times_entropy": 71.9}, "the_same_rise_by_the_structures'_B3LYP-D4_kJ_per_mol": 47.7}, "rates": [{"celsius": 25, "barrier_by_ωB97M-V_kJ_per_mol": 56.8, "log10_of_the_rate_per_second_with_1_mol_per_L_of_etchant_with_its_parts_together": {"ωB97M-V": 2.8, "PBE0-D3(BJ)": 3.0, "r²SCAN-D4": 4.0, "LC-ωPBE-D3(BJ)": 2.1, "ωB97M-V in C-PCM": 1.0}}, {"celsius": 80, "barrier_by_ωB97M-V_kJ_per_mol": 70.0, "log10_of_the_rate_per_second_with_1_mol_per_L_of_etchant_with_its_parts_together": {"ωB97M-V": 2.5, "PBE0-D3(BJ)": 2.7, "r²SCAN-D4": 3.5, "LC-ωPBE-D3(BJ)": 1.9, "ωB97M-V in C-PCM": 1.0}}], "another_path": {"mechanism": "associative: the centre takes a new group, and the bond breaks afterwards", "points": ["the reactants' complex", {"point": "saddle 4", "what": "Between the two ends of its descents, Si6–F10 forms and H29 moves from O14 to O8.", "unstable_mode_per_cm": "196i", "that_mode_mostly_changes": ["Si6–F10"], "free_energy_at_25_C_kJ_per_mol": {"ωB97M-V": 58.4, "PBE0-D3(BJ)": 60.0, "r²SCAN-D4": 53.3, "LC-ωPBE-D3(BJ)": 65.7, "ωB97M-V in C-PCM": 77.7}, "energy_without_thermal_terms_by_ωB97M-V_kJ_per_mol": -32.6, "centre": "Si6", "centre's_charge": 1.92, "centre's_neighbours": [{"atoms": "Si6–O5", "group": "O(Ge), which leaves", "length_ang": 1.645, "bond_order": 0.7, "charge": -0.97, "hydrogen_bonds_accepted": 0}, {"atoms": "Si6–O7", "group": "OH", "length_ang": 1.655, "bond_order": 0.71, "charge": -0.88, "hydrogen_bonds_accepted": 1, "angle_from_the_leaving_atom": 117}, {"atoms": "Si6–O8", "group": "OH", "length_ang": 1.702, "bond_order": 0.61, "charge": -0.86, "hydrogen_bonds_accepted": 1, "angle_from_the_leaving_atom": 102}, {"atoms": "Si6–O9", "group": "OH", "length_ang": 1.636, "bond_order": 0.77, "charge": -0.9, "hydrogen_bonds_accepted": 0, "angle_from_the_leaving_atom": 114}, {"atoms": "Si6–F10", "group": "F", "length_ang": 2.216, "bond_order": 0.21, "charge": -0.64, "hydrogen_bonds_accepted": 1, "angle_from_the_leaving_atom": 84}], "other_changing_bonds": [{"atoms": "O8–H29", "length_ang": 1.551, "bond_order": 0.18}, {"atoms": "O14–H29", "length_ang": 1.032, "bond_order": 0.64}]}, {"point": "intermediate 3", "what": "an adduct", "molecules": "GeSiH₇O₇F + H₃O⁺ + 3 H₂O", "free_energy_at_25_C_kJ_per_mol": {"ωB97M-V": 22.0, "PBE0-D3(BJ)": 24.8, "r²SCAN-D4": 22.1, "LC-ωPBE-D3(BJ)": 28.1, "ωB97M-V in C-PCM": 25.0}, "energy_without_thermal_terms_by_ωB97M-V_kJ_per_mol": -66.1, "centre": "Si6", "centre's_charge": 1.94, "centre's_neighbours": [{"atoms": "Si6–O5", "group": "O(Ge), which leaves", "length_ang": 1.641, "bond_order": 0.7, "charge": -0.97, "hydrogen_bonds_accepted": 0}, {"atoms": "Si6–O7", "group": "OH₂", "length_ang": 1.912, "bond_order": 0.38, "charge": -0.7, "hydrogen_bonds_accepted": 0, "angle_from_the_leaving_atom": 87}, {"atoms": "Si6–O8", "group": "OH", "length_ang": 1.679, "bond_order": 0.67, "charge": -0.87, "hydrogen_bonds_accepted": 1, "angle_from_the_leaving_atom": 119}, {"atoms": "Si6–O9", "group": "OH", "length_ang": 1.65, "bond_order": 0.75, "charge": -0.91, "hydrogen_bonds_accepted": 0, "angle_from_the_leaving_atom": 119}, {"atoms": "Si6–F10", "group": "F", "length_ang": 1.712, "bond_order": 0.5, "charge": -0.61, "hydrogen_bonds_accepted": 1, "angle_from_the_leaving_atom": 95}]}, {"point": "saddle 5", "what": "Between the two ends of its descents, H23 moves from O8 to O11.", "unstable_mode_per_cm": "321i", "that_mode_mostly_changes": ["O8–H23", "O11–H23"], "free_energy_at_25_C_kJ_per_mol": {"ωB97M-V": 36.5, "PBE0-D3(BJ)": 34.5, "r²SCAN-D4": 27.4, "LC-ωPBE-D3(BJ)": 37.6, "ωB97M-V in C-PCM": 40.6}, "energy_without_thermal_terms_by_ωB97M-V_kJ_per_mol": -41.8, "centre": "Si6", "centre's_charge": 1.93, "centre's_neighbours": [{"atoms": "Si6–O5", "group": "O(Ge), which leaves", "length_ang": 1.66, "bond_order": 0.67, "charge": -0.97, "hydrogen_bonds_accepted": 0}, {"atoms": "Si6–O7", "group": "OH", "length_ang": 1.68, "bond_order": 0.69, "charge": -0.88, "hydrogen_bonds_accepted": 1, "angle_from_the_leaving_atom": 117}, {"atoms": "Si6–O8", "group": "OH", "length_ang": 1.799, "bond_order": 0.48, "charge": -0.8, "hydrogen_bonds_accepted": 1, "angle_from_the_leaving_atom": 91}, {"atoms": "Si6–O9", "group": "OH", "length_ang": 1.694, "bond_order": 0.65, "charge": -0.84, "hydrogen_bonds_accepted": 1, "angle_from_the_leaving_atom": 121}, {"atoms": "Si6–F10", "group": "F", "length_ang": 1.711, "bond_order": 0.51, "charge": -0.65, "hydrogen_bonds_accepted": 0, "angle_from_the_leaving_atom": 91}], "other_changing_bonds": [{"atoms": "O8–H23", "length_ang": 1.267, "bond_order": 0.36}, {"atoms": "O11–H23", "length_ang": 1.155, "bond_order": 0.47}]}, "intermediate 1", "saddle 2", "intermediate 2", "saddle 3", "the products' complex"], "barrier_at_25_C_kJ_per_mol": {"ωB97M-V": 58.4, "PBE0-D3(BJ)": 60.0, "r²SCAN-D4": 53.3, "LC-ωPBE-D3(BJ)": 65.7, "ωB97M-V in C-PCM": 77.7}}, "net_reaction": {"about": "That bond's reaction with the neutral reagent, between separate molecules in the continuum with no explicit water, each at 1 mol/L but for water, which is pure. Against eight measured equilibria, ωB97M-V's net reactions are 28 kJ/mol (109%) too favourable for the four in which HF replaces a borate's OH, and 6 (47%) off on average for the rest. Against the NBS tables (Wagman et al., J. Phys. Chem. Ref. Data 11, Suppl. 2, 1982), ωB97M-V in SMD hydrates a lone HF 14 kJ/mol (43%) too weakly, and a water 4 kJ/mol (16%) too strongly, which by itself makes the side with HF too high.", "smiles": "F + O[Si](O)(O)[O][Ge]([OH])([OH])[OH] >> O[Si](O)(O)F + [OH][Ge]([OH])([OH])[OH]", "free_energy_at_25_C_kJ_per_mol": {"ωB97M-V": -38.8, "PBE0-D3(BJ)": -37.1, "r²SCAN-D4": -41.7, "LC-ωPBE-D3(BJ)": -36.3, "CCSD(T)": -39.4, "ωB97M-V in C-PCM": -31.8}, "energy_without_thermal_terms_by_ωB97M-V_kJ_per_mol": -24.8}, "other_saddles_or_held_points": {"about": "These are the structures' own B3LYP-D4 energies, with no thermal terms, above the reactants' complex. None is on the paths above.", "list": [{"between": ["intermediate 3", "an adduct"], "is_a_saddle": true, "energy_kJ_per_mol": 39.8, "changing_bonds_ang": ["O–H 1.22", "O–H 1.20"]}, {"between": ["intermediate 2", "an adduct"], "is_a_saddle": true, "energy_kJ_per_mol": 42.3, "changing_bonds_ang": ["O–H 1.28", "O–H 1.15"]}]}, "starts_in_the_search": 10098, "series": ["Si(OH)₃ bound to a glass's dopant through O, in which what changes is the group that leaves", "Si(OH)₃–OGe(OH)₃ with each etchant"], "structures_ang": {"the separate cluster": ["O -1.145 -2.128 1.413", "Si -1.057 -1.070 0.176", "O -1.790 -1.889 -1.027", "O -1.764 0.378 0.505", "O 0.479 -0.674 -0.190", "Ge 1.446 0.813 -0.302", "O 2.186 0.956 -1.899", "O 0.400 2.188 0.100", "O 2.875 0.705 0.730", "H -0.761 -1.883 2.269", "H -1.854 -1.479 -1.903", "H -2.700 0.430 0.749", "H 1.532 1.091 -2.604", "H -0.502 1.864 0.307", "H 2.654 0.698 1.676"], "the reactants' complex": ["O 1.530 -0.519 -1.516", "Ge 1.405 1.057 -0.721", "O 2.460 1.168 0.717", "O 1.789 2.209 -1.992", "O -0.184 1.326 -0.017", "Si -1.684 0.729 0.144", "O -1.757 -0.880 -0.121", "O -2.735 1.423 -0.891", "O -2.044 1.021 1.720", "F -2.133 -1.693 -2.617", "O -0.257 0.294 3.685", "O -0.086 -0.986 -3.638", "O 0.599 -2.174 0.488", "O 1.639 -0.734 2.375", "H 1.308 -1.249 -0.886", "H 3.408 1.151 0.499", "H 1.811 3.129 -1.679", "H -1.948 -1.206 -1.035", "H -2.758 2.389 -0.979", "H -2.948 0.858 2.030", "H -1.257 -1.379 -3.082", "H 1.222 -1.368 1.693", "H -0.921 0.614 3.028", "H 0.864 -0.306 2.931", "H -0.205 -0.158 -4.131", "H 0.544 -0.776 -2.898", "H -0.332 -1.882 0.343", "H 0.588 -3.143 0.544", "H 2.050 0.005 1.833", "H 0.031 1.081 4.174"], "saddle 1": ["O 1.247 -0.126 -1.772", "Ge 0.861 1.435 -1.013", "O 1.933 1.858 0.349", "O 0.972 2.559 -2.365", "O -0.725 1.424 -0.278", "Si -1.874 0.421 0.332", "O -1.607 -1.223 0.280", "O -1.413 0.626 1.966", "O -3.402 1.013 0.483", "F -2.454 0.126 -1.641", "O 1.032 -2.024 0.125", "O -0.847 -0.708 -3.208", "O 1.927 -1.500 2.641", "O 1.028 0.875 2.623", "H 1.283 -0.867 -1.102", "H 2.882 1.860 0.135", "H 0.839 3.486 -2.104", "H -1.952 -1.659 -0.514", "H -1.931 0.144 2.627", "H -3.927 0.985 -0.331", "H -1.604 -0.345 -2.522", "H 1.455 1.300 1.819", "H 1.103 -2.939 -0.191", "H 0.066 -1.856 0.249", "H -0.968 -1.666 -3.334", "H 0.042 -0.564 -2.735", "H 2.895 -1.541 2.695", "H 1.694 -1.786 1.721", "H 0.023 0.776 2.387", "H 1.422 -0.084 2.679"], "intermediate 1": ["O 1.481 0.717 2.950", "Ge 0.990 -0.162 1.493", "O 0.129 -1.686 1.816", "O 2.405 -0.690 0.543", "O 0.038 0.953 0.508", "Si -1.732 1.278 0.644", "O -1.390 2.907 0.565", "O -1.721 0.431 2.090", "O -1.946 0.437 -0.809", "F -3.422 1.557 0.756", "O 1.985 -0.286 -2.104", "O -0.458 -1.237 -2.033", "O -0.194 -3.203 -0.447", "O 1.228 2.057 -1.313", "H 1.961 0.156 3.582", "H -0.768 -1.454 2.126", "H 3.232 -0.280 0.847", "H 1.594 1.257 -1.811", "H -2.580 0.347 2.528", "H -2.861 0.401 -1.125", "H -2.178 3.470 0.553", "H 2.655 -0.564 -2.748", "H 0.664 1.597 -0.468", "H 2.303 -0.544 -1.202", "H -1.027 -0.536 -1.540", "H -0.383 -2.064 -1.413", "H -0.988 -3.754 -0.368", "H -0.094 -2.746 0.425", "H 0.477 -0.873 -2.142", "H 0.603 2.514 -1.903"], "saddle 2": ["O 1.448 -0.158 3.154", "Ge 1.029 -0.426 1.459", "O 0.344 -2.051 1.131", "O 2.543 -0.352 0.529", "O 0.014 0.819 0.704", "Si -1.698 1.148 1.243", "O -2.228 0.435 -0.198", "O -1.351 0.157 2.547", "O -1.338 2.771 1.228", "F -3.302 1.405 1.765", "O 2.299 0.046 -2.144", "O 0.210 -1.441 -3.048", "O -1.218 -1.792 -0.995", "O 0.786 1.979 -1.271", "H 0.633 0.004 3.662", "H -0.198 -2.386 1.866", "H 3.226 -0.958 0.863", "H 0.029 2.151 -1.856", "H -2.080 -0.047 3.149", "H -2.089 3.342 1.447", "H -3.191 0.442 -0.312", "H 3.132 0.196 -2.617", "H 1.386 1.321 -1.747", "H 2.535 -0.209 -1.218", "H 1.035 -0.958 -2.787", "H -0.621 -1.658 -1.840", "H -1.634 -0.892 -0.739", "H -0.615 -2.026 -0.225", "H 0.504 -2.281 -3.436", "H 0.408 1.419 -0.311"], "intermediate 2": ["O -1.260 -2.059 -0.440", "Ge -0.322 -1.510 0.964", "O -1.448 -0.650 2.027", "O 0.433 -2.804 1.896", "O 0.843 -0.200 0.555", "Si 2.114 -0.367 -0.807", "O 1.589 -1.951 -0.831", "O 1.246 0.817 -1.623", "O 3.251 0.129 0.291", "F 3.205 -0.580 -2.078", "O -1.725 1.971 1.271", "O -1.142 1.730 -1.245", "O -2.584 -0.224 -1.984", "O 0.896 1.872 1.996", "H -0.678 -2.509 -1.078", "H -2.189 -1.192 2.347", "H 1.102 -3.278 1.373", "H 0.876 0.649 1.160", "H 1.608 1.081 -2.483", "H 4.145 0.224 -0.070", "H 1.953 -2.535 -1.511", "H -1.818 1.047 1.604", "H -2.538 2.444 1.507", "H 1.490 2.541 1.621", "H -1.765 0.968 -1.572", "H -1.355 1.866 -0.259", "H -3.514 -0.138 -1.723", "H -2.209 -0.938 -1.414", "H -0.187 1.388 -1.340", "H -0.017 2.207 1.847"], "saddle 3": ["O -0.560 -2.348 0.231", "Ge 0.004 -1.190 1.453", "O -1.469 -0.467 2.142", "O 1.040 -1.913 2.692", "O 0.999 0.019 0.625", "Si 2.233 -0.188 -1.304", "O 1.744 -1.749 -1.130", "O 1.069 0.871 -1.819", "O 3.417 0.376 -0.333", "F 3.118 -0.301 -2.677", "O -2.039 1.908 0.913", "O -1.528 1.024 -1.449", "O -2.522 -1.303 -1.370", "O 0.618 2.508 1.336", "H 0.164 -2.416 -0.433", "H -1.430 -0.387 3.110", "H 0.639 -2.696 3.107", "H 0.861 0.979 0.912", "H 1.211 1.242 -2.706", "H 3.195 0.475 0.605", "H 2.100 -2.383 -1.772", "H -1.984 1.080 1.451", "H -2.906 2.305 1.087", "H 0.995 3.115 0.681", "H -1.931 0.065 -1.469", "H -1.751 1.421 -0.533", "H -1.874 -1.788 -0.802", "H -2.528 -1.766 -2.222", "H -0.527 0.949 -1.531", "H -0.356 2.558 1.209"], "the products' complex": ["O -1.873 -0.425 1.812", "Ge -0.522 -1.523 1.414", "O -0.523 -2.977 2.423", "O -0.652 -1.983 -0.299", "O 0.974 -0.680 1.819", "Si 2.514 -0.169 -1.205", "O 1.540 -1.297 -1.881", "O 1.599 1.164 -1.056", "O 3.192 -0.643 0.187", "F 3.730 0.114 -2.206", "O -1.643 2.107 0.822", "O -0.982 1.589 -1.611", "O -2.243 -0.558 -1.980", "O 1.011 1.993 1.371", "H -2.747 -0.823 1.655", "H -1.040 -3.701 2.032", "H 0.165 -1.820 -0.828", "H 0.913 0.311 1.785", "H 1.498 1.577 -0.147", "H 2.543 -0.814 0.910", "H 1.924 -2.120 -2.224", "H -1.849 1.224 1.222", "H -2.383 2.698 1.033", "H 1.477 2.642 1.920", "H -1.489 0.700 -1.833", "H -1.289 1.859 -0.672", "H -2.152 -0.942 -2.867", "H -1.758 -1.169 -1.370", "H -0.006 1.382 -1.530", "H 0.071 2.283 1.302"], "saddle 4": ["O 1.570 -0.866 -0.415", "Ge 1.213 0.848 -0.125", "O 1.826 1.444 1.444", "O 1.942 1.667 -1.512", "O -0.518 1.118 -0.072", "Si -1.873 0.396 0.518", "O -1.791 -1.236 0.779", "O -1.785 0.786 2.172", "O -3.267 1.167 0.144", "F -2.117 -0.335 -1.560", "O 0.581 -2.054 1.923", "O -0.135 -1.288 -2.518", "O 0.952 0.595 -3.892", "O 0.442 0.127 3.281", "H 1.356 -1.413 0.380", "H 2.797 1.458 1.504", "H 1.909 2.637 -1.449", "H -1.910 -1.759 -0.029", "H -1.999 1.702 2.405", "H -3.530 1.081 -0.785", "H -1.038 -0.856 -2.109", "H 1.080 0.698 2.753", "H 0.698 -2.947 2.282", "H -0.341 -2.000 1.574", "H 0.503 -1.357 -1.758", "H 0.282 -0.584 -3.137", "H 1.668 0.303 -4.479", "H 1.394 1.068 -3.150", "H -0.488 0.410 2.934", "H 0.576 -0.813 2.897"], "intermediate 3": ["O -1.666 -1.129 0.837", "Ge -1.349 -0.858 -0.908", "O -1.745 -2.275 -1.864", "O -2.303 0.560 -1.391", "O 0.293 -0.312 -1.165", "Si 1.788 -0.240 -0.492", "O 1.527 1.652 -0.380", "O 1.927 -0.210 1.181", "O 3.087 0.115 -1.445", "F 2.061 -1.929 -0.550", "O -0.872 2.701 -0.439", "O -0.929 2.709 2.270", "O -0.266 0.297 2.523", "O 0.465 -3.802 -1.827", "H -1.704 -2.071 1.075", "H -0.972 -2.911 -1.874", "H -3.252 0.483 -1.198", "H 2.061 2.159 0.252", "H 2.234 -1.048 1.565", "H 3.600 -0.658 -1.725", "H -0.891 -0.249 1.946", "H 0.595 2.045 -0.402", "H -0.938 3.500 -0.984", "H -1.495 2.041 -0.830", "H -1.809 2.895 2.634", "H -1.010 2.820 1.288", "H -0.555 1.304 2.444", "H 0.635 0.188 2.080", "H 1.082 -3.198 -1.365", "H 0.401 -4.583 -1.255"], "saddle 5": ["O -1.110 3.339 1.709", "Ge -0.681 2.040 0.586", "O 0.794 2.444 -0.333", "O -2.107 1.810 -0.458", "O -0.425 0.542 1.428", "Si 0.292 -0.952 1.335", "O -0.710 -2.298 1.424", "O 0.142 -0.958 -0.458", "O 1.964 -1.111 1.110", "F 0.534 -0.979 3.029", "O -2.020 -0.649 -1.503", "O -3.136 -2.370 0.112", "O 2.049 1.024 -2.266", "O 3.293 -0.712 -1.003", "H -0.358 3.620 2.258", "H 0.839 3.387 -0.567", "H -2.337 2.591 -0.988", "H -0.823 -2.634 2.326", "H 0.629 -1.659 -0.916", "H 2.486 -1.181 1.924", "H 2.775 -0.877 -0.118", "H -2.607 -1.262 -0.955", "H -0.976 -0.817 -1.038", "H -2.231 0.282 -1.223", "H -3.828 -2.030 0.701", "H -2.313 -2.396 0.660", "H 1.394 0.604 -2.846", "H 1.527 1.532 -1.593", "H 4.175 -0.366 -0.777", "H 2.767 0.037 -1.561"]}, "run_times": ["search by a learned potential (OrbMol-v2) plus a model of solvation (30 atoms): 1,008 s on 32 vCPUs (AMD EPYC).", "convergence of saddles, with the descents to their ends, by B3LYP-D4 in C-PCM water, in PySCF, 7 runs (30 atoms): 665 to 1,774 s each on 16 vCPUs (AMD EPYC, Intel Xeon).", "relaxation of the lowest candidates by B3LYP-D4 in C-PCM water, in PySCF, 5 runs (30 atoms): 452 to 790 s each on 16 vCPUs (AMD EPYC, Intel Xeon).", "vibrations by B3LYP-D4 in C-PCM water, in PySCF, 10 runs (30 atoms): 727 to 1,684 s each on 32 vCPUs (AMD EPYC, Intel Xeon).", "search by a learned potential (OrbMol-v2) plus a model of solvation, 2 runs (15 atoms): 124 to 392 s each on 16 vCPUs (AMD EPYC).", "relaxation of the lowest candidates by B3LYP-D4 in C-PCM water, in PySCF (15 atoms): 271 s on 8 vCPUs (AMD EPYC).", "vibrations by B3LYP-D4 in C-PCM water, in PySCF (15 atoms): 193 s on 16 vCPUs (AMD EPYC).", "relaxation of the lowest candidates by B3LYP-D4 in C-PCM water, in PySCF, 4 runs (2 to 15 atoms): 12 to 165 s each on 4 vCPUs (AMD EPYC, Intel Xeon).", "vibrations by B3LYP-D4 in C-PCM water, in PySCF, 4 runs (2 to 15 atoms): 7 to 311 s each on 4 vCPUs (AMD EPYC).", "search by a learned potential (OrbMol-v2) plus a model of solvation, 3 runs (2 to 9 atoms): 11 to 198 s each on 4 vCPUs (AMD EPYC, Intel Xeon).", "def2-TZVPD single points in PySCF, in four functionals in SMD water, and in ωB97M-V also in C-PCM and a vacuum, 10 runs (30 atoms): 742 to 1,093 s each on 8 vCPUs (AMD EPYC, Intel Xeon).", "def2-TZVPD single points in PySCF, in four functionals in SMD water, and in ωB97M-V also in C-PCM and a vacuum, 5 runs (2 to 15 atoms): 11 to 352 s each on 4 vCPUs (AMD EPYC, Intel Xeon)."]}